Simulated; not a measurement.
{"property": "XPS core-level shifts at a defect", "host": "rutile TiO₂", "formula": "TiO2", "space_group": "P4_2/mnm", "defect": "Au on a site of Ti", "symbol": "Au_Ti(+1)", "charge": 1, "series": ["Core-level shifts of Au in rutile TiO₂", "Core-level shifts of the host's atoms around a guest on a site of Ti in rutile TiO₂"], "method": "Every value is calculated by DFT, and not measured, in the plane-wave PAW program VASP 6.6.1. The cell has 144 sites, on a lattice from r²SCAN in our DFT code, with one mean-value k-point, a cutoff of 410 eV and the PAW files Au, O and Ti_sv. The start is the lowest state of this charge in an earlier search of many sites, shapes and spins, in r²SCAN and HSE06. Its relaxation is in the meta-GGA r²SCAN, as a closed shell. That state's bonds, charges and core levels are used to choose at most three atoms, within 5.5 Å of the defect. On that structure, r²SCAN, the screened hybrid HSE06 and the GGA PBEsol give each one's binding energy as the difference of two total energies (ΔSCF), without and with a whole core hole. Its electron leaves the cell, the valence electrons relax, and the atoms and the other core electrons are held. The hole has no spin, and there is no spin–orbit coupling. Such an energy holds a constant of the PAW file, so only its shift is given, from a reference in the same supercell. Our own code aligns each cell with the perfect one by its far atoms' core levels, and takes out the potential of a charged defect's images, as Kumagai and Oba's point charges (Phys. Rev. B 89, 195205) in the crystal's calculated static permittivity. Bader charges are from critic2, with the smooth valence density summed in the whole density's basins, so they can differ from all-electron ones. The warm-ups start from neutral atoms' density, which in a charged cell draws a harmless warning from VASP's mixer (BRMIX).", "definitions": "A positive shift is to a higher binding energy. It's that between two peaks of one sample, with one Fermi level, in the limit of few defects. A defect that moves the Fermi level also moves all the peaks together, which isn't counted. A charged defect's own potential is counted, with no screening by free carriers or by a nearby defect of the other sign. The initial-state part is from the Kohn–Sham core level in the ground state, and the screening part is the rest, which is negative where the electrons screen the hole better than at the reference. The final state is the one that an SCF with a closed shell reached, and there are no satellites, widths or intensities. Few atoms lie beside a dilute defect, so a shift doesn't show that its peak could be seen. A small v is a vacancy.", "lab_check": "This method missed its lab check, whose mark was a mean miss of 25%. On 36 shifts of a host's atom with one or two known bonds changed, r²SCAN's mean miss was 0.63 eV, or 56% of the measured shifts' mean size (59% in HSE06 and 52% in PBEsol). Of the 34 that were measured at 0.3 eV or more, it gave 33 the right sign and 1 almost no shift, but it gave the smaller shift of Si–H in silicon the wrong sign. All are lines of O, C, Si, Ge or As, so no metal's line was checked, and none was measured at a lone defect in a bulk crystal. They are of the same bond at a surface, at an interface or in a film, where its strain, screening and charge differ. Our shift was too large in 13 of the 14 where our defect was charged (mostly O–H), and too small in 15 of the 22 where it was neutral. On 6 shifts between two forms of a guest, mostly in heavily doped or implanted samples, r²SCAN's mean miss was 2.55 eV (89%), with every sign right. Most of that miss is from two shifts in SiO₂ between forms of opposite charge, which it made about 2.5 times too large.", "known_error": "In our tests in r²SCAN, a cell about twice as large moved 35 shifts at 16 charged defects by a mean 0.02 eV (1.5% of their mean size) and at most 0.08, and 12 shifts at 6 neutral ones by a mean 0.04 eV (6%) and at most 0.15, at a deep defect in silicon. A cutoff of 600 eV with harder PAW files for the light elements moved 20 shifts by a mean 0.01 eV (0.7%). Like atoms' core levels in the perfect cells differ by up to 0.04 eV, and mostly by under 0.01, so a shift of under 0.1 eV means little. Searching 47 defects again, with three times the random moves, found a state that was over 0.1 eV lower at 5 of their 154 stable charges (3%), all in oxides.", "notes": ["Au's PAW file holds its 5s and 5p shells frozen. It wasn't tested, but in our tests on gas molecules such files made W's and Pt's 4f shifts 31 and 4% larger than all-electron ΔSCF's in PySCF."], "lines": [{"line": "Au 4f", "atom": "Au1", "which": "the defect's own Au", "neighbours_in_r²SCAN": "6 O at 1.98 to 2.00 Å", "Bader_charge_in_r²SCAN_e": 1.7, "against": "the line of Au_Ti(-3) in the same crystal", "note": "With the hole the lowest empty level lies only 0.04 eV in r²SCAN and 0.02 eV in PBEsol above the highest filled one, at this k-point. So some charge may have fallen towards that hole, or another final state may lie close by, and this shift is less sure.", "shift_eV": {"r²SCAN": 5.69, "HSE06": 6.63, "PBEsol": 5.06}, "agreement_between_methods": "The three methods agree on the sign. They span 1.57 eV, or 27% of their mean size.", "parts_in_r²SCAN_eV": {"initial_state": 5.88, "screening": -0.19}, "alignment_and_images_included_in_r²SCAN_eV": -0.08, "reference_sites_in_r²SCAN": [{"neighbours": "6 O at 2.09 to 2.29 Å", "Bader_charge_e": 0.89}]}, {"line": "O 1s", "atom": "O4", "which": "the O whose bonds the defect changes most, or one of several such, which is on or near a site of its own, 2.0 Å from the nearest part of the defect", "neighbours_in_r²SCAN": "2 Ti at 1.98 to 2.00 Å and 1 Au at 1.99 Å", "Bader_charge_in_r²SCAN_e": -1.0, "against": "the line of O in the perfect crystal", "note": "With the hole the far atoms feel only part of the charge that they do of a hole in the perfect crystal (73% in PBEsol). So some charge may have fallen towards that hole, or another final state may lie close by, and this shift is less sure.", "shift_eV": {"r²SCAN": 0.39, "HSE06": 0.41, "PBEsol": 0.4}, "agreement_between_methods": "The three methods agree on the sign. They span 0.02 eV, or 5% of their mean size.", "parts_in_r²SCAN_eV": {"initial_state": 0.62, "screening": -0.23}, "alignment_and_images_included_in_r²SCAN_eV": 0.0, "reference_sites_in_r²SCAN": [{"neighbours": "3 Ti at 1.95 to 1.98 Å", "Bader_charge_e": -1.17}]}], "structure_in_r²SCAN": {"shape": "One Au lies on a 6-fold site of Ti, with 6 O at 1.98 to 2.00 Å.", "largest_force_eV_per_Å": 0.04, "nearest_and_most_shifted_atoms": {"columns": "atom, x, y and z (Å from the defect's middle), Bader charge (e), and initial-state shift (eV; Au 4f, O 1s and Ti 2p) from its own site in the perfect crystal, or for one of the defect's own atoms from its reference", "rows": ["Au1 0.000 0.000 0.000 +1.70 +5.88", "O2 -1.402 1.403 -0.001 -1.01 +0.67", "O3 1.402 -1.403 -0.001 -1.01 +0.67", "O4 -0.908 -0.908 1.526 -1.00 +0.62", "O5 0.909 0.909 1.526 -1.00 +0.61", "O6 0.908 0.908 -1.527 -1.00 +0.61", "O7 -0.909 -0.908 -1.527 -1.00 +0.61", "Ti8 0.001 0.004 3.024 +2.35 -0.04", "Ti9 0.003 -0.004 -3.026 +2.35 -0.04", "O10 1.396 3.188 0.000 -1.16 -0.01", "O11 -1.396 -3.188 -0.001 -1.16 -0.01", "O12 3.189 1.396 0.000 -1.16 -0.01", "O13 -3.189 -1.396 -0.001 -1.16 -0.01", "O14 1.402 -1.402 2.963 -1.16 +0.00", "O15 -1.402 1.402 2.964 -1.16 +0.00", "O16 -1.402 1.401 -2.965 -1.16 +0.00", "O17 -3.699 0.901 1.479 -1.17 -0.09", "O18 -3.700 0.901 -1.480 -1.17 -0.09"]}, "references": {"Au_Ti(-3)": "One Au lies on a 6-fold site of Ti, with 6 O at 2.09 to 2.29 Å."}, "primitive_cell_Å": ["0.0000 0.0000 2.9532", "4.5962 0.0000 0.0000", "0.0000 4.5962 0.0000"], "supercell_matrix": [[3, 0, 2], [-3, 2, 0], [-3, 0, 2]], "nearest_image_Å": 12.8}, "run_times": ["r²SCAN relaxation in VASP, with core levels and a triplet's single point, 2 runs (144 atoms): 1,008 to 1,252 s each on 16 vCPUs (AMD EPYC).", "r²SCAN relaxation of the perfect cell in VASP, with core levels and Bader charges (144 atoms): 364 s on 16 vCPUs (AMD EPYC).", "r²SCAN single point in VASP, and its Bader charges in critic2, 3 runs (144 atoms): 256 to 397 s each on 16 vCPUs (AMD EPYC).", "r²SCAN single points without a core hole and with each, in VASP, from a semilocal warm-up, 3 runs (144 atoms): 382 to 1,172 s each on 16 vCPUs (AMD EPYC).", "HSE06 single point without a core hole, in VASP, from a semilocal warm-up, 3 runs (144 atoms): 1,657 to 2,270 s each on 16 vCPUs (AMD EPYC, Intel Xeon).", "HSE06 single point with a core hole, in VASP, from a semilocal warm-up, 4 runs (144 atoms): 2,141 to 3,056 s each on 16 vCPUs (AMD EPYC).", "PBEsol single points without a core hole and with each, in VASP, from a semilocal warm-up, 3 runs (144 atoms): 219 to 792 s each on 16 vCPUs (AMD EPYC).", "PBEsol single point without a core hole, in VASP, from a semilocal warm-up (144 atoms): 177 s on 16 vCPUs (AMD EPYC)."]}